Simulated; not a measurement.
{"formula": "Ca(BH4)2", "space_group": "Fddd", "property": "Bader charges", "method": {"name": "r²SCAN, with Bader's analysis of the density", "program": "our DFT code", "known_error": "In our tests on over 100 crystals, our DFT code's and VASP's mean charges of an element differed by 0.01 e in the median, and by about 0.3 e at most, in perchlorates, where our DFT code's match a calculation with all the electrons."}, "notes": ["A Bader charge is not an oxidation state: in a salt it's usually smaller, and in an alloy it also counts how the atoms share the space.", "Our own script averages the atoms' charges, and gives any maximum of the density on a bond between two like atoms of a non-metal or metalloid to those atoms.", "The remaining notes are on the crystal's structure and ground state.", "The gap in r²SCAN is typically 20 to 30% too narrow, by our tests."], "structure": {"origin_choice": 2, "cell": {"a": 7.351, "b": 8.746, "c": 12.969}, "sites": [["Ca", "8a", 0.125, 0.125, 0.125], ["B", "16g", 0.125, 0.125, 0.3487], ["H", "32h", 0.0119, 0.3719, 0.205], ["H", "32h", 0.1108, 0.0126, 0.4031]], "relaxed_in": "r²SCAN", "starting_structure": "a calculated one from the Materials Project"}, "values": {"mean_charges_e": {"Ca": 1.61, "B": 1.8, "H": -0.65}, "mean_basin_volumes_Å3": {"Ca": 12.9, "B": 3.7, "H": 10.1}}, "ground_state": {"method": "r²SCAN", "program": "our DFT code", "energy_above_hull_meV_per_atom": 0, "magnetic_order": "none"}, "notes_on_the_results": {"notes": ["The basins leave out 3% of the cell, where the density is under 0.001 electrons per bohr³.", "The remaining notes are on the crystal's structure and ground state.", "The crystal's relaxation began in space group Fdd2 with 22 atoms in the primitive cell, and ended within 0.03 Å of the higher symmetry of space group Fddd."]}, "run_times": {"this_property": ["Our DFT code, r²SCAN single point with Bader charges (22 atoms, 189 k-points): 21 s on 4 vCPUs (AMD EPYC)."]}}